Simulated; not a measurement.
{"formula": "LiLuSn", "space_group": "P6_3mc", "property": "electric field gradients and quadrupole couplings", "method": {"name": "r²SCAN", "program": "dft", "known_error": "In our tests on 74 crystals, 83 quadrupole couplings of various elements lay typically 10% from the measured ones, and within 25% four times in five, though small ones can be far off."}, "notes": ["The gradients are for atoms at rest. Vzz is the tensor's principal value of largest size. A coupling is the size of eQVzz/h, for the isotope's tabulated quadrupole moment Q (Stone, IAEA, INDC(NDS)-0833, 2021). A site's number counts its element's sites in the structure's order.", "Spin–orbit coupling is left out, which can move the gradients at and beside Lu and Sn. In our tests it moved some heavy elements' by next to nothing, and Bi's in Bi₂Se₃ by over half."], "structure": {"cell": {"a": 9.233, "c": 7.092}, "sites": [["Li", "2b", "1/3", "2/3", 0], ["Li", "6c", 0.1668, 0.8332, 0.3886], ["Lu", "2a", 0, 0, 0.1773], ["Lu", "6c", 0.489, 0.511, 0.6837], ["Sn", "2b", "1/3", "2/3", 0.4199], ["Sn", "6c", 0.1667, 0.8333, 0.9455]], "relaxed_in": "r²SCAN", "starting_structure": "a calculated one from the Materials Project"}, "values": {"sites": {"Li1": {"Vzz_1e21_V_per_m2": 0.06, "asymmetry": 0.0, "Vzz_axis": "along c (towards a neighbouring Sn)", "isotope": "7Li", "quadrupole_coupling_size_MHz": 0.06, "highest_NQR_line_MHz": 0.03}, "Li2": {"Vzz_1e21_V_per_m2": 0.08, "asymmetry": 0.01, "Vzz_axis": "along c", "isotope": "7Li", "quadrupole_coupling_size_MHz": 0.081, "highest_NQR_line_MHz": 0.041}, "Lu1": {"Vzz_1e21_V_per_m2": -11.0, "asymmetry": 0.0, "isotope": "175Lu", "quadrupole_coupling_size_MHz": 925, "highest_NQR_line_MHz": 198}, "Lu2": {"Vzz_1e21_V_per_m2": -10.6, "asymmetry": 0.04, "isotope": "175Lu", "quadrupole_coupling_size_MHz": 894, "highest_NQR_line_MHz": 191}, "Sn1": {"Vzz_1e21_V_per_m2": 3.08, "asymmetry": 0.0}, "Sn2": {"Vzz_1e21_V_per_m2": 5.44, "asymmetry": 0.26}}}, "ground_state": {"method": "r²SCAN", "program": "dft", "energy_above_hull_meV_per_atom": 0, "magnetic_order": "none"}, "notes_on_the_results": {"notes": ["At Lu1, Lu2, Sn1 and Sn2, a coarser mesh of k-points may change the gradient by up to a quarter, or by 0.04 × 10²¹ V/m² where it is small."]}, "run_times": {"this_property": ["r²SCAN single point with electric field gradients, 2 runs (24 atoms): 39 s (252 k-points) and 51 s (441 k-points) on 16 vCPUs (AMD EPYC)."]}}